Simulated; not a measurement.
{"formula": "Fe8Co2Ni", "space_group": "C2/m", "property": "orbital make-up of the electronic states", "method": {"name": "r²SCAN, with Löwdin's projections of the states", "program": "our DFT code", "known_error": "In our tests on 61 crystals, our DFT code and VASP agreed within 0.05 eV on a centre and 1 point on a share nine times in ten, but another choice of orbitals often changes a share by 10 to 60% of itself, and typically moves a centre by 0.1 eV, or by 0.3 for an early metal's d and 0.7 for a metal's p."}, "notes": ["Our DFT code projects the states on free atoms' orbitals, made orthogonal by Löwdin's method, and our own script averages over energy, so counts and shares are approximate.", "A shell's centre is the mean energy of the middle 80% of its filled states, over all its element's atoms, and its marks are the means around their 10% and 90% points. Its count includes its share of the bonds, so a formally empty shell has one too.", "Energies are from the Fermi level, and states are counted down to −12 eV. A shell may have gaps between its marks, so its centre is a mean and needn't be a level. Weight in a distant band can pull a mark far out, and the centre too.", "Densities of states are of both spins, and are converged to about 5%, except beside narrow peaks and in dips. Those at the Fermi level are averaged over about 0.1 eV, so beside a steep edge they take in its tail.", "The rest of the states lies in shells that aren't named, such as most elements' outer s, or in no orbital, as between the atoms. Most metals' empty p shells aren't projected on, so their neighbours' counts and shares take in part of that weight.", "The remaining notes are on the crystal's structure and ground state.", "r²SCAN puts the magnetic metals Cr, Fe and Co too low in energy beside many of their compounds, so one that has been made can seem unstable, most of all where that element is among its competing phases.", "r²SCAN can give a metal moments that are too large, or that the real one lacks, and can choose the wrong order."], "structure": {"cell": {"a": 14.521, "b": 2.848, "c": 6.37, "beta": 105.43}, "sites": [["Fe", "4i", 0.0924, 0, 0.4559], ["Fe", "4i", 0.1824, 0, 0.9043], ["Fe", "4i", 0.3622, 0, 0.8176], ["Fe", "4i", 0.4549, 0, 0.2737], ["Co", "4i", 0.2718, 0, 0.3641], ["Ni", "2a", 0, 0, 0]], "relaxed_in": "r²SCAN", "starting_structure": "a calculated one from the Alexandria database"}, "values": {"filled_shells": {"Fe 3d": {"electrons_per_atom": 6.7, "centre_eV": -2.75, "lower_mark_eV": -4.9, "upper_mark_eV": -1.0}, "Co 3d": {"electrons_per_atom": 7.7, "centre_eV": -2.89, "lower_mark_eV": -4.9, "upper_mark_eV": -1.3}, "Ni 3d": {"electrons_per_atom": 8.7, "centre_eV": -3.08, "lower_mark_eV": -4.8, "upper_mark_eV": -1.8}}, "states_at_the_fermi_level_per_eV_per_atom": 0.48, "mean_states_per_eV_per_atom_in_ranges_from_the_fermi_level": {"−1.5 to 0 eV": 0.92, "−0.3 to 0 eV": 0.4, "0 to 0.3 eV": 0.53, "0 to 1.5 eV": 0.74}, "shares_at_the_fermi_level_percent": {"Fe 3d": 55, "Ni 3d": 15, "Co 3d": 10, "the rest": 20}, "states_at_the_fermi_level_per_eV_per_atom_of_its_element": {"Fe 3d": 0.36, "Co 3d": 0.27, "Ni 3d": 0.8}}, "ground_state": {"method": "r²SCAN", "program": "our DFT code", "energy_above_hull_meV_per_atom": 25, "magnetic_order": "ferromagnetic"}, "notes_on_the_results": {"notes": ["Within 1.5 eV of the Fermi level the density of states, per eV and atom and averaged over about 0.1 eV, is highest (1.69) at the lower end of that range. Within 1.5 eV of the Fermi level it is lowest (0.37) at −0.20 eV."]}, "run_times": {"this_property": ["Our DFT code, r²SCAN single point with density of states (11 atoms, 1,014 k-points, 5,819-point k-mesh for the density of states, spin-polarised): 3.5 min on 16 vCPUs (AMD EPYC)."]}}